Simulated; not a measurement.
{"formula": "ScTi2Cu4", "space_group": "I4/mmm", "property": "magnetic ground state among collinear orders", "method": {"name": "r²SCAN", "program": "dft", "known_error": "On metals with no moment on V to Ni or in an f shell in our tests, it told rightly whether a magnet has a net moment or is an antiferromagnet in 4 of 7, gave moments to 7 of 18 that have no magnetic order, and made weak magnets' moments several times too large. Its competing phases and elements may have used any of our builds. Put on one zero, their energies agreed within 0.13 meV per atom in nine of ten, but about one magnetic run in fifty ended in another state."}, "structure": {"cell": {"a": 3.162, "c": 20.154}, "sites": [["Sc", "2a", 0, 0, 0], ["Ti", "4e", 0, 0, 0.2917], ["Cu", "4e", 0, 0, 0.1384], ["Cu", "4e", 0, 0, 0.4237]], "relaxed_in": "r²SCAN", "starting_structure": "a calculated one, made by putting other elements into a structure from the Materials Project or the Crystallography Open Database and relaxing it with the learned potential PET-OMat"}, "values": {"magnetic_order": "none", "kind_of_order_is_decided_in_this_method": true, "net_moment_μB_per_formula_unit": 0.0}, "ground_state": {"method": "r²SCAN", "program": "dft", "energy_above_hull_meV_per_atom": 13}, "notes_on_the_results": {"notes": ["No lower state came from starting with parallel or opposed spins."]}}